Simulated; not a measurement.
{"formula": "ZnInSnCl5", "space_group": "C2/c", "property": "spin–orbit splittings at the band edges", "method": {"name": "r²SCAN with spin–orbit coupling", "program": "dft", "known_error": "In our tests on 11 semiconductors with no atom heavier than tellurium, r²SCAN's split-off energies were typically 5% under the measured ones (in Carrier and Wei, arXiv:cond-mat/0403409), while its gaps are usually too narrow, and its spin splittings have had only one test against measurement (Sakano et al., arXiv:1205.3005)."}, "notes": ["The bands, and so the gap, were made self-consistent with spin–orbit coupling, with no atom moved.", "The crystal has an inversion, which with time reversal keeps every level twofold, so no band's spins are split.", "Coordinates of k are in the reciprocal axes of the conventional cell.", "The remaining notes are on the crystal's structure and ground state.", "The gap of a halide in r²SCAN+rVV10 is typically 25 to 35% too narrow, by our tests."], "values": {"r²SCAN_gap_without_the_coupling_eV": 3.21, "r²SCAN_gap_with_the_coupling_eV": 3.15, "valence_top_at": "near k = (0.17, 1, 0.08)", "conduction_bottom_at": "near k = (0.17, 0, −0.08)", "valence_spin_splitting_meV": 0, "valence_spin_splitting_coefficient_α_eV_Å": 0, "conduction_spin_splitting_meV": 0, "conduction_spin_splitting_coefficient_α_eV_Å": 0}, "structure": {"cell": {"a": 8.878, "b": 12.123, "c": 9.565, "beta": 114.18}, "sites": [["Zn", "4e", 0, 0.3166, 0.25], ["In", "4e", 0, 0.6495, 0.25], ["Sn", "4a", 0, 0, 0], ["Cl", "4e", 0, 0.8918, 0.25], ["Cl", "8f", 0.1284, 0.2115, 0.1351], ["Cl", "8f", 0.1749, 0.4215, 0.4473]], "relaxed_in": "r²SCAN+rVV10", "starting_structure": "a calculated one from the Alexandria database"}, "ground_state": {"method": "r²SCAN+rVV10", "program": "dft", "energy_above_hull_meV_per_atom": 75, "magnetic_order": "none"}, "notes_on_the_results": {"notes": ["Without the coupling, neither edge is a threefold level that lies clear of the other bands, so no split-off energy is given."]}, "run_times": {"this_property": ["r²SCAN single point (16 atoms, 3×3×3 k-mesh): 17 s on 4 vCPUs (Intel Xeon).", "r²SCAN single point (16 atoms, 84 k-points): 11 s on 16 vCPUs (Intel Xeon).", "r²SCAN single point with band energies, 3 runs (16 atoms, 3×3×3 k-mesh): from 8 s (bands at 54 k-points) to 19 s (bands at 37 k-points) on 16 vCPUs, summing to 42 s.", "r²SCAN single point with band energies (16 atoms, 3×3×3 k-mesh, bands at 10 k-points): 28 s on 4 vCPUs (Intel Xeon).", "r²SCAN+SOC single point with band energies (16 atoms, 3×3×3 k-mesh, with a search for the band edges over many further k-points): 17 s on 16 vCPUs (Intel Xeon).", "Together these used 22 vCPU-minutes."]}}